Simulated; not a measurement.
{"formula": "Ni2AlSi", "space_group": "P4/mmm", "property": "Bader charges", "method": {"name": "r²SCAN, with Bader's analysis of the density", "program": "our DFT code", "known_error": "In our tests on over 100 crystals, our DFT code's and VASP's mean charges of an element differed by 0.01 e in the median, and by about 0.3 e at most, in perchlorates, where our DFT code's match a calculation with all the electrons."}, "notes": ["A Bader charge is not an oxidation state: in a salt it's usually smaller, and in an alloy it also counts how the atoms share the space.", "Our own script averages the atoms' charges, and gives any maximum of the density on a bond between two like atoms of a non-metal or metalloid to those atoms.", "Electrons between the atoms, as in an electride, count as an atom's unless the density has a maximum there."], "values": {"mean_charges_e": {"Ni": -1.11, "Al": 1.78, "Si": 0.45}, "mean_basin_volumes_Å3": {"Ni": 14.1, "Al": 6.3, "Si": 10.6}}, "structure": {"cell": {"a": 2.799, "c": 5.758}, "sites": [["Ni", "2g", 0, 0, 0.2744], ["Al", "1c", 0.5, 0.5, 0], ["Si", "1d", 0.5, 0.5, 0.5]], "relaxed_in": "r²SCAN", "starting_structure": "a calculated one from the Alexandria database"}, "ground_state": {"method": "r²SCAN", "program": "our DFT code", "energy_above_hull_meV_per_atom": 49, "magnetic_order": "none"}, "notes_on_the_results": {"notes": ["The remaining notes are on the crystal's structure and ground state.", "The crystal lies 49 meV per atom above another structure of this formula, one from Alexandria in space group P6_3/mmc."]}, "run_times": {"this_property": ["Our DFT code, r²SCAN single point with Bader charges (4 atoms, 4,624 k-points): 22 s on 4 vCPUs (Intel Xeon)."]}}